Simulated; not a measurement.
{"formula": "Cs4Mg3F10", "space_group": "Cmce", "property": "spin–orbit splittings at the band edges", "method": {"name": "r²SCAN with spin–orbit coupling", "program": "dft", "known_error": "In our tests on 11 semiconductors with no atom heavier than tellurium, r²SCAN's split-off energies were typically 5% under the measured ones (in Carrier and Wei, arXiv:cond-mat/0403409), while its gaps are usually too narrow, and its spin splittings have had only one test against measurement (Sakano et al., arXiv:1205.3005)."}, "notes": ["The bands, and so the gap, were made self-consistent with spin–orbit coupling, with no atom moved.", "The crystal has an inversion, which with time reversal keeps every level twofold, so no band's spins are split.", "Coordinates of k are in the reciprocal axes of the conventional cell.", "The remaining notes are on the crystal's structure and ground state.", "The gap of a halide in r²SCAN is typically 25 to 35% too narrow, by our tests."], "structure": {"cell": {"a": 6.127, "b": 14.559, "c": 13.628}, "sites": [["Cs", "8f", 0, 0.0509, 0.3612], ["Cs", "8f", 0, 0.246, 0.1071], ["Mg", "4a", 0, 0, 0], ["Mg", "8f", 0, 0.1166, 0.8427], ["F", "8e", 0.25, 0.3902, 0.25], ["F", "8f", 0, 0.0257, 0.1428], ["F", "8f", 0, 0.2478, 0.8518], ["F", "16g", 0.2101, 0.0962, 0.96]], "relaxed_in": "r²SCAN", "starting_structure": "a measured one from the Crystallography Open Database"}, "values": {"r²SCAN_gap_without_the_coupling_eV": 7.36, "r²SCAN_gap_with_the_coupling_eV": 7.35, "valence_top_at": "zone-boundary point k = (0, 1, 0)", "conduction_bottom_at": "Γ", "valence_spin_splitting_meV": 0, "valence_spin_splitting_coefficient_α_eV_Å": 0, "conduction_spin_splitting_meV": 0, "conduction_spin_splitting_coefficient_α_eV_Å": 0}, "ground_state": {"method": "r²SCAN", "program": "dft", "energy_above_hull_meV_per_atom": 0, "magnetic_order": "none"}, "notes_on_the_results": {"notes": ["Without the coupling, neither edge is a threefold level that lies clear of the other bands, so no split-off energy is given."]}, "run_times": {"this_property": ["r²SCAN+SOC single point with band energies (34 atoms, 16 k-points, with a search for the band edges over many further k-points): 29 s on 16 vCPUs (AMD EPYC)."]}}